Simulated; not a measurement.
{"formula": "MgS", "space_group": "R3m", "property": "Seebeck coefficient against doping and temperature", "of": {"carriers": "holes"}, "method": {"name": "Boltzmann equation at a constant relaxation time, on HSE06's bands with spin–orbit coupling, as our own script fitted them to its levels and r²SCAN's", "program": "The DFT code and BoltzTraP2 26.3.1", "known_error": "In our only tests with gaps over 1 eV in r²SCAN, on three oxides and TiCoSb, whose gaps reach 2.2 eV, it fell short of all 14 measured coefficients, typically by a third. Our checks add no k-points between the lines that a note describes, so a value can occasionally be off by several times what they show, above all where many bands cross near an edge, as in a supercell."}, "notes": ["Each mass is that of one parabolic band with as many holes and the same conductivity or Seebeck coefficient.", "The values without an axis are for grains of all orientations side by side.", "While one sign of carrier conducts, the coefficient depends on how the relaxation time changes with energy, and not on its length. The second set of values has scattering in proportion to the density of states, which in doped crystals missed measurements by more, nearly always falling short, and sometimes had the wrong sign.", "Doping only moves the Fermi level in the static crystal's bands, which is crude at 10²¹ per cm³. Phonon drag and polarons are left out, and whether the crystal can be so doped or so heated isn't calculated.", "The remaining notes are on the crystal's structure and ground state.", "The gap in r²SCAN is typically 20 to 30% too narrow, by our tests."], "caution": "Some of these results are doubtful; see the notes after them.", "values": {"net_doping_per_cm3": [1e+18, 1e+19, 1e+20, 1e+21], "seebeck_coefficient_microvolt_per_K": {"300 K": [624, 427, 243, 115], "600 K": [760, 562, 367, 193], "900 K": [830, 632, 435, 247]}, "seebeck_coefficient_with_scattering_by_density_of_states_microvolt_per_K": {"300 K": [526, 330, 151, 59], "600 K": [661, 464, 272, 121], "900 K": [740, 542, 347, 172]}, "seebeck_coefficient_by_axis_microvolt_per_K": {"a": {"300 K": [663, 466, 276, 129], "600 K": [785, 587, 390, 207], "900 K": [846, 647, 450, 258]}, "c": {"300 K": [582, 386, 202, null], "600 K": [710, 512, 318, null], "900 K": [null, null, null, null]}}, "conductivity_over_relaxation_time_1e18_per_ohm_m_s": {"300 K": [0.012, 0.12, 1.1, 8.7], "600 K": [0.0093, 0.093, 0.92, 8.7], "900 K": [0.0087, 0.087, 0.86, 8.4]}, "conductivity_over_relaxation_time_by_axis_1e18_per_ohm_m_s": {"a": {"300 K": [0.009, 0.09, 0.9, 9.2], "600 K": [0.0094, 0.094, 0.94, 9.6], "900 K": [0.0096, 0.096, 0.96, 9.7]}, "c": {"300 K": [0.017, 0.17, 1.4, 7.8], "600 K": [0.0092, 0.092, 0.88, null], "900 K": [null, null, null, null]}}, "fermi_level_below_the_valence_band_top_eV": {"300 K": [-0.12, -0.06, 0.01, 0.1], "600 K": [-0.31, -0.19, -0.07, 0.07], "900 K": [-0.53, -0.35, -0.17, 0.03]}, "conductivity_mass_in_electron_masses": {"300 K": [2.4, 2.4, 2.6, 3.2], "600 K": [3.0, 3.0, 3.1, 3.3], "900 K": [3.2, 3.3, 3.3, 3.3]}, "seebeck_mass_in_electron_masses": {"300 K": [2.7, 2.8, 3.0, 4.2], "600 K": [3.9, 4.0, 4.0, 4.5], "900 K": [4.5, 4.5, 4.6, 4.8]}, "highest_power_factor_over_relaxation_time_1e10_W_per_m_K2_s": {"300 K": 11, "600 K": 32, "900 K": 51}, "doping_at_that_power_factor_per_cm3": {"300 K": 1e+21, "600 K": 1e+21, "900 K": 1e+21}, "seebeck_coefficient_at_that_power_factor_microvolt_per_K": {"300 K": 115, "600 K": 193, "900 K": 247}, "gap_of_these_bands_eV": 4.51}, "structure": {"cell": {"a": 4.011, "c": 58.633}, "sites": [["Mg", "3a", 0, 0, 0], ["Mg", "3a", 0, 0, 0.111], ["Mg", "3a", 0, 0, 0.222], ["Mg", "3a", 0, 0, 0.389], ["Mg", "3a", 0, 0, 0.611], ["Mg", "3a", 0, 0, 0.8334], ["S", "3a", 0, 0, 0.0419], ["S", "3a", 0, 0, 0.1529], ["S", "3a", 0, 0, 0.2639], ["S", "3a", 0, 0, 0.4308], ["S", "3a", 0, 0, 0.6529], ["S", "3a", 0, 0, 0.8751]], "relaxed_in": "r²SCAN", "starting_structure": "a calculated one from the Alexandria database"}, "ground_state": {"method": "r²SCAN", "program": "dft", "energy_above_hull_meV_per_atom": 29, "magnetic_order": "none"}, "notes_on_the_results": {"notes": ["The bands are r²SCAN's, corrected by a fit to HSE06's own levels at 40 k-points. Near the edges the fit misses a point that is left out of it by about 1 meV, on average.", "The bands have a gap of 4.51 eV, against a gap of 4.12 eV in r²SCAN with spin–orbit coupling.", "The sums count the calculated bands' states within 1.2 eV of the band edges, with BoltzTraP2's limit on the Fermi function's argument (fd._FD_XMAX) set to 60. For the second set, our script finds the mean squared velocity at each energy in bins of 0.005 meV, on up to eight randomly shifted k-meshes.", "BoltzTraP2 interpolated the bands from 515 k-points that symmetry leaves distinct, and misses further points near the edges by about 1 meV. The crystal's lattice planes lie up to 19.5 Å apart, so each k-point near a band edge was put on a line of 16 across the zone, at right angles to those planes. As a check, the sums were repeated with lines of half as many, and with a Fourier series that is smoother from one line to the next, each time with other random shifts. That changes the given tables of Seebeck coefficients and conductivities by 5% or less, with a coefficient's size taken as at least 86 μV/K and at most 500. Any that it changes by over 5%, or doesn't give, is null, as is an axis's coefficient wherever its conductivity is. So is any mass or power factor that rests on one, or itself changes by over 10%, or whose best doping isn't settled.", "The highest power factor is sought among the dopings of 10¹⁷ to 10²¹ per cm³ that give the coefficient the carriers' own sign, and leave the Fermi level within 0.5 eV of the gap. At 300, 600 and 900 K it is still rising at one of those limits.", "The remaining notes are on the crystal's structure and ground state.", "The crystal lies 29 meV per atom above another structure of this formula, a measured one (COD 9008672) in space group Fm-3m."]}, "run_times": {"this_property": ["r²SCAN+SOC single point with band energies, 4 runs (12 atoms, 49 k-points): from 9 s (bands at 4 k-points) to 14 s (bands at 56 k-points) on 16 vCPUs, summing to 44 s.", "Gaussian-process model of a hybrid's correction to the bands, 3 runs: 1 to 2 s each on 4 vCPUs (AMD EPYC), summing to 4 s.", "HSE06+SOC single point with band energies, 2 runs (12 atoms, 16 k-points, light settings): 3.2 min (bands at 16 k-points) and 6.9 min (bands at 20 k-points) on 16 vCPUs.", "r²SCAN+SOC single point with band energies, 4 runs (12 atoms, 49 k-points, bands at 116 k-points): 85 s to 1.9 min each on 16 vCPUs (Intel Xeon), summing to 6.6 min.", "BoltzTraP2, band interpolation and Boltzmann transport, 3 runs (12 atoms, 36 bands): from 27 s (263 irreducible k-points) to 76 s (515 irreducible k-points) on 4 vCPUs (AMD EPYC), summing to 2.7 min.", "Together these used 4.8 vCPU-hours."]}}